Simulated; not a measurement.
{"formula": "C14H8N6O2", "space_group": "P2_1/c", "property": "spin–orbit splittings at the band edges", "method": {"name": "r²SCAN with spin–orbit coupling", "program": "dft", "known_error": "In our tests on 11 semiconductors with no atom heavier than tellurium, r²SCAN's split-off energies were typically 5% under the measured ones (in Carrier and Wei, arXiv:cond-mat/0403409), while its gaps are usually too narrow, and its spin splittings have had only one test against measurement (Sakano et al., arXiv:1205.3005)."}, "notes": ["The bands, and so the gap, were made self-consistent with spin–orbit coupling, with no atom moved.", "The crystal has an inversion, which with time reversal keeps every level twofold, so no band's spins are split.", "Coordinates of k are in the reciprocal axes of the conventional cell."], "caution": "The crystal's structure or ground state is in some doubt; see the notes after the results.", "values": {"r²SCAN_gap_without_the_coupling_eV": 1.83, "r²SCAN_gap_with_the_coupling_eV": 1.83, "valence_top_at": "near k = (0, 0.38, 0)", "conduction_bottom_at": "zone-boundary point k = (0.5, 0, 0)", "valence_spin_splitting_meV": 0, "valence_spin_splitting_coefficient_α_eV_Å": 0, "conduction_spin_splitting_meV": 0, "conduction_spin_splitting_coefficient_α_eV_Å": 0}, "structure": {"cell": {"a": 8.677, "b": 4.911, "c": 13.952, "beta": 99.92}, "sites": [["C", "4e", 0.0557, 0.0936, 0.4826], ["C", "4e", 0.0876, 0.08, 0.3872], ["C", "4e", 0.223, 0.0517, 0.0085], ["C", "4e", 0.2816, 0.6976, 0.671], ["C", "4e", 0.2967, 0.6486, 0.5763], ["C", "4e", 0.3768, 0.5748, 0.2017], ["C", "4e", 0.4455, 0.5022, 0.1246], ["H", "4e", 0.032, 0.5699, 0.8355], ["H", "4e", 0.2126, 0.5775, 0.7127], ["H", "4e", 0.391, 0.4755, 0.2715], ["H", "4e", 0.4726, 0.6544, 0.8871], ["O", "4e", 0.3974, 0.6675, 0.0474], ["N", "4e", 0.1229, 0.2195, 0.0435], ["N", "4e", 0.1831, 0.2431, 0.8565], ["N", "4e", 0.2538, 0.0546, 0.9174]], "relaxed_in": "r²SCAN+rVV10", "starting_structure": "a measured one from the Crystallography Open Database"}, "ground_state": {"method": "r²SCAN+rVV10", "program": "dft", "energy_above_hull_meV_per_atom": 385, "magnetic_order": "none"}, "notes_on_the_results": {"notes": ["Without the coupling, neither edge is a threefold level that lies clear of the other bands, so no split-off energy is given.", "The remaining notes are on the crystal's structure and ground state.", "Its volume ends 7% smaller than in the measured structure from which it began. The calculation leaves out thermal and zero-point expansion.", "In our tests on crystals of molecules, so narrow a gap in r²SCAN+rVV10 was typically 25 to 40% narrower than HSE06's, which may itself be too narrow."]}, "run_times": {"this_property": ["r²SCAN single point, 2 runs (60 atoms): 8 s (18 k-points) and 14 s (80 k-points) on 16 vCPUs.", "r²SCAN single point with band energies, 2 runs (60 atoms, 18 k-points): 23 s (bands at 39 k-points) and 27 s (bands at 56 k-points) on 16 vCPUs (Intel Xeon).", "r²SCAN+SOC single point with band energies (60 atoms, 18 k-points, with a search for the band edges over many further k-points): 32 s on 16 vCPUs (Intel Xeon).", "Together these used 28 vCPU-minutes."]}}